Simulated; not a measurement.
{"formula": "Y5CoSb2", "space_group": "Pnma", "property": "a calculation that gave no result", "of": {"calculation": "a calculation of field gradients", "settings": {"element": "Sb", "spin_orbit": false}}, "method": {"name": "a calculation of field gradients, for the crystal as relaxed in r²SCAN+rVV10", "program": "dft"}, "notes": ["The remaining notes are on the crystal's structure and ground state.", "r²SCAN+rVV10 can give a metal moments that are too large, or that the real one lacks, and can choose the wrong order."], "caution": "The crystal's structure or ground state is in some doubt; see the notes after the results.", "structure": {"cell": {"a": 12.118, "b": 8.788, "c": 7.913}, "sites": [["Y", "4c", 0.0017, 0.25, 0.0484], ["Y", "4c", 0.1937, 0.25, 0.625], ["Y", "4c", 0.293, 0.25, 0.1604], ["Y", "8d", 0.0674, 0.5392, 0.3209], ["Co", "4c", 0.0106, 0.25, 0.4268], ["Sb", "8d", 0.1724, 0.0082, 0.9316]], "relaxed_in": "r²SCAN+rVV10", "starting_structure": "a calculated one from the Materials Cloud three-dimensional crystals database, as copied in the data set Massive Atomic Diversity"}, "ground_state": {"method": "r²SCAN+rVV10", "program": "dft", "energy_above_hull_meV_per_atom": 0, "magnetic_order": "antiferromagnetic"}, "notes_on_the_results": {"notes": ["The electrons settled in another state when they were calculated again.", "The remaining notes are on the crystal's structure and ground state.", "Against the structure on which the magnetic orders were first compared, the lowest one's relaxation strains the crystal by up to 1.6%.", "A further run with spin–orbit coupling ended with markedly other moments than the ground state's, which may or may not be the coupling's doing."]}, "run_times": {"this_calculation": ["r²SCAN+rVV10 single point with electric field gradients, 4 runs (32 atoms, spin-polarised): from 14 min (72 k-points) to 30 min (120 k-points) on 16 vCPUs (AMD EPYC), summing to 81 min."]}}